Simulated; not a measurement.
{"material": "amorphous HfO₂", "defect": "Pb in place of Hf", "method": "These results are calculated by density functional theory, in the hybrid HSE06 unless a key names another functional. The film is modelled by 6 periodic cells, with no surface, which were chosen from 12 for a low energy and a wide gap. First the learned potential PET-MAD-S 1.6 quenched them from the melt at about 70 K/ps, with springs to keep hot anions from pairing. r²SCAN then aged each by keeping whichever of over 100 local disturbances lowered it, and r²SCAN+rVV10 relaxed it to zero stress. Plain r²SCAN then relaxed its atoms once more. Each site is a random Hf atom of a cell. The film only relaxes about the defect, and isn't melted or annealed with it, so an impurity that was there during growth may be bonded otherwise. Our plane-wave PAW DFT code relaxed each charge at fixed volume and spin, first in r²SCAN (500 eV) from distorted starts and from the neighbouring charges' structures, and then in HSE06 (450 eV) from the best of those, at Γ. Spin–orbit coupling and zero-point motion are left out. Charged cells have Kumagai and Oba's correction, and vertical levels that of Gake et al., both in our own code, with the film's dielectric constants from perturbation theory in r²SCAN, at Γ in one to three of its cells.", "known_error": "In our tests, mostly on vacancies, H and main-group guests in oxides and nitrides, a site's thermodynamic level in HSE06 moved by 0.05 eV in VASP at the same structures (root mean square), by 0.2 in a cell four times as large, and by 0.2 with 60% more starts, which moved a mean of six sites by 0.1. Most hardly moved, and a few by 1 eV or more. Those starts moved HSE06's vertical levels by 0.4 eV, and formation energies in both HSE06 and r²SCAN by 0.2, apart from two sites in Si₃N₄. Where we compared them, HSE06's gaps of such cells lay from about 1.5 eV under measured ones (SiO₂ and AlN) to about 1 over (Nb₂O₅), so whether a level near an edge is in a real film's gap isn't settled.", "check_against_measurements": "In HSE06, eleven vertical levels in amorphous oxides were 0.9 eV from measured absorption, photoemission and detrapping energies (root mean square), which misses our bar of 0.6, though an absorption also has the attraction that these leave out. The error in a change was 1.2 eV, against 2.1 for predicting none. HSE06's thermodynamic levels in two silicate glasses failed against redox potentials in melts: under 80% of pairs were in order, and changes were worse than predicting none. A melt compensates each charge and these cells don't, and the errors follow the defect's charge, by about 1 eV for each unit.", "definitions": "A level is the Fermi level at which two relaxed charges are equal in energy, whatever barrier lies between them. A vertical level keeps the atoms of its first charge, and has no attraction between electron and hole. Each method's edges are its own highest filled and lowest empty levels of the same cell with nothing added. They can be tail states, and they and the film's own traps can lie on the miscoordinated atoms that a fast quench leaves. U is the level at which a charge gains an electron less that at which it loses one. It is given only at sites where every carrier is on or beside the defect, and the spin on the Pb changes in both steps with no bond between anions made or broken, so its mean needn't be the difference of the mean levels. A carrier counts as spread if under about half of it lies in a sphere of 15 atoms' volume. So small a cell can't hold a shallow, hydrogen-like state. A state with no unpaired electron is spin-restricted. Each method has its own state of each charge, which is the lowest that it found, except that one with a spread carrier has to be 0.7 eV lower to count, and one with a carrier trapped elsewhere 0.5 eV. Charges that weren't tried can be lower, as the film itself can trap further carriers. A bond is any contact within 0.45 Å of the covalent radii's sum that no third atom bridges at over 80°. Formation energies have the Fermi level at the method's own valence edge, and exchange atoms with fcc Pb and hcp Hf. They leave out what the glass itself gained, where undoing the defect shows a gain. If the Pb held all the change, its formal valence would be the charge plus 4. An atom's spin or share is that in its Voronoi cell.", "charges_tried": ["+1", "0", "−1", "−2"], "site": "2 of 6", "caution": "Some of these results are doubtful; see the notes after them.", "place_angstrom": [6.75, 5.89, 2.44], "bonds_of_the_Hf_that_was_there_in_r2scan": "O at 2.07, O at 2.11, O at 2.11, O at 2.15, O at 2.16, O at 2.20, O at 2.20 Å", "the_host_cells_atoms_by_number_of_bonds_in_r2scan": {"Hf": {"6": 9, "7": 20, "8": 6, "9": 1}, "O": {"2": 1, "3": 37, "4": 32, "5": 2}}, "structure_before_relaxing_made_from_the_r2scan_host": {"lattice_angstrom": [[10.716, 0.198, -0.135], [0.195, 10.856, 0.181], [-0.131, 0.181, 10.721]], "positions_angstrom": {"Hf1": [1.67, 3.96, 5.41], "Hf2": [6.84, 9.04, 3.73], "Hf3": [1.4, 0.49, 5.13], "Hf4": [10.37, 1.7, 2.47], "Hf5": [5.94, 1.47, 8.75], "Hf6": [9.3, 11.17, 10.78], "Hf7": [10.06, 5.91, 7.61], "Hf8": [9.34, 3.9, 4.69], "Hf9": [2.89, 4.46, 9.14], "Hf10": [5.9, 4.32, 7.35], "Hf11": [5.94, 4.17, 10.67], "Hf12": [2.96, 1.64, 7.52], "Hf13": [10.06, 9.2, 4.92], "Hf14": [5.26, 6.97, 9.06], "Hf15": [3.14, 9.58, 9.57], "Hf16": [7.66, 6.71, 5.67], "Hf17": [6.6, 9.41, 0.5], "Hf18": [2.44, 4.19, 1.81], "Hf19": [4.82, 9.37, 6.46], "Hf20": [9.97, 4.2, 0.06], "Hf21": [1.61, 8.99, 2.24], "Hf22": [10.19, 6.52, 2.88], "Hf23": [7.77, 9.19, 8.01], "Hf24": [6.88, 1.93, 2.2], "Hf25": [0.23, 10.12, 8.13], "Hf26": [4.4, 6.13, 4.87], "Hf27": [4.11, 7.13, 1.28], "Hf28": [2.0, 7.46, 6.84], "Hf29": [1.72, 1.21, 0.14], "Hf30": [8.98, 7.84, 10.76], "Hf31": [9.47, 2.66, 7.6], "Hf32": [4.57, 2.64, 4.63], "Hf33": [1.31, 6.86, 10.36], "Hf34": [4.22, 10.75, 2.73], "Hf35": [7.54, 0.67, 5.51], "O36": [5.91, 6.32, 6.53], "O37": [1.08, 9.46, 6.24], "O38": [8.3, 10.36, 4.19], "O39": [10.89, 7.74, 1.1], "O40": [1.42, 5.94, 8.25], "O41": [3.9, 3.96, 0.49], "O42": [8.36, 4.91, 6.44], "O43": [4.77, 8.72, 10.52], "O44": [1.63, 2.27, 1.87], "O45": [2.92, 12.92, 5.52], "O46": [9.86, 4.17, 8.78], "O47": [5.77, 6.01, 0.48], "O48": [3.08, 4.05, 3.8], "O49": [10.38, 2.18, 0.23], "O50": [2.34, 2.45, 9.4], "O51": [8.77, 2.79, 3.06], "O52": [10.02, 6.48, 9.68], "O53": [5.26, 10.09, 4.49], "O54": [4.22, 5.5, 7.98], "O55": [8.57, 6.46, 1.55], "O56": [6.48, 1.84, 4.32], "O57": [3.57, 8.38, 7.98], "O58": [6.67, 10.97, 7.29], "O59": [7.33, 10.84, 9.79], "O60": [0.13, 5.08, 4.43], "O61": [7.0, 8.8, 5.87], "O62": [0.42, 2.4, 4.34], "O63": [8.83, 2.14, 5.75], "O64": [1.35, 4.74, 10.56], "O65": [10.68, 10.97, 4.02], "O66": [6.36, 8.0, 1.96], "O67": [7.37, 2.75, 7.96], "O68": [8.59, 9.35, 1.06], "O69": [3.64, 8.67, 2.54], "O70": [2.53, 3.62, 7.25], "O71": [4.54, 1.8, 2.78], "O72": [8.55, 0.98, 1.52], "O73": [10.65, 4.05, 6.44], "O74": [2.51, 5.83, 5.66], "O75": [3.22, 0.0, 0.67], "O76": [6.55, 5.36, 8.98], "O77": [4.63, 5.95, 2.85], "O78": [8.79, 7.82, 4.11], "O79": [1.26, 8.44, 8.75], "O80": [4.18, 0.38, 8.78], "O81": [0.54, 10.55, 1.32], "O82": [3.32, 10.74, 6.54], "O83": [2.19, -0.24, 3.37], "O84": [8.21, 5.38, 3.88], "O85": [5.37, 4.34, 5.25], "O86": [2.31, 6.24, 1.68], "O87": [6.34, 3.89, 2.11], "O88": [6.27, 7.04, 4.18], "O89": [4.9, 2.24, 6.76], "O90": [5.87, 8.63, 8.04], "O91": [10.81, 4.87, 1.8], "O92": [6.27, 1.91, 0.17], "O93": [0.72, 1.14, 7.0], "O94": [8.09, 4.01, 0.23], "O95": [6.27, 10.57, 2.16], "O96": [10.72, 7.36, 6.23], "O97": [2.37, 8.43, 0.4], "O98": [3.75, 7.97, 5.53], "O99": [9.25, 10.14, 6.7], "O100": [8.51, 7.34, 7.49], "O101": [0.61, 8.02, 3.7], "O102": [9.55, 9.42, 9.36], "O103": [4.92, 3.32, 8.99], "O104": [7.22, 8.08, 9.89], "O105": [3.35, 6.57, 10.04], "O106": [1.63, 10.9, 9.43], "O107": [9.58, 1.03, 8.72], "Pb108": [6.75, 5.89, 2.44]}}, "gap_in_hse06_ev": 5.43, "gap_in_r2scan_ev": 4.33, "levels": [{"charges": "+1/0", "above_valence_edge_in_hse06_ev": 0.72, "below_conduction_edge_in_hse06_ev": 4.71, "above_valence_edge_in_r2scan_ev": 0.06, "notes_on_hse06": ["Here the spin changes on the atoms beside the Pb, and hardly on the Pb itself."]}, {"charges": "0/−1", "above_valence_edge_in_hse06_ev": 2.31, "below_conduction_edge_in_hse06_ev": 3.13, "above_valence_edge_in_r2scan_ev": 1.5}, {"charges": "−1/−2", "above_valence_edge_in_hse06_ev": 1.74, "below_conduction_edge_in_hse06_ev": 3.69, "above_valence_edge_in_r2scan_ev": 1.07}, {"charges": "0/−2", "above_valence_edge_in_hse06_ev": 2.02, "below_conduction_edge_in_hse06_ev": 3.41, "above_valence_edge_in_r2scan_ev": 1.29}], "vertical_levels": [{"from_charge": "+1", "to_charge": "0", "above_valence_edge_in_hse06_ev": 2.24, "below_conduction_edge_in_hse06_ev": 3.19}, {"from_charge": "0", "to_charge": "−1", "above_valence_edge_in_hse06_ev": 3.78, "below_conduction_edge_in_hse06_ev": 1.66}, {"from_charge": "−1", "to_charge": "0", "above_valence_edge_in_hse06_ev": 1.0, "below_conduction_edge_in_hse06_ev": 4.43}, {"from_charge": "−1", "to_charge": "−2", "above_valence_edge_in_hse06_ev": 2.93, "below_conduction_edge_in_hse06_ev": 2.5}, {"from_charge": "−2", "to_charge": "−1", "above_valence_edge_in_hse06_ev": 0.7, "below_conduction_edge_in_hse06_ev": 4.73}], "u_by_charge_in_hse06_ev": {"−1": -0.57}, "states_in_hse06": [{"charge": "+1", "unpaired_electrons": 1, "carriers": "on or beside the defect", "lowest_of_the_charges_tried_at_fermi_levels": "below 0.72 eV", "correction_included_in_hse06_ev": 0.03, "bonds_of_the_added_Pb": "O at 2.12, O at 2.14, O at 2.15, O at 2.22, O at 2.26, O at 2.27, O at 2.48 Å", "atoms_with_most_spin": [{"atom": "O87", "spin": 0.56, "from_the_added_atom_angstrom": 2.3, "bonds": "Hf at 2.15, Hf at 2.16, Pb at 2.27 Å"}, {"atom": "O94", "spin": 0.43, "from_the_added_atom_angstrom": 2.5, "bonds": "Hf at 2.04, Hf at 2.07, Pb at 2.48 Å"}], "other_minima": [{"uncorrected_energy_over_this_in_hse06_ev": 0.07, "unpaired_electrons": 1, "carriers": "some trapped elsewhere in the film"}, {"uncorrected_energy_over_this_in_hse06_ev": 0.32, "unpaired_electrons": 1}], "unpaired_electrons_tried_in_either_method": [1], "starts": {"HSE06": 5, "r²SCAN": 17}, "largest_force_ev_per_angstrom": 0.029, "relaxed_positions_of_atoms_that_moved_over_0.15_angstrom": {"Hf1": [1.86, 4.1, 5.37], "Hf2": [7.02, 9.14, 3.7], "Hf5": [5.91, 1.35, 8.52], "Hf6": [8.65, 11.78, 10.66], "Hf8": [9.53, 3.96, 4.62], "Hf9": [2.7, 4.5, 9.21], "Hf10": [5.06, 4.27, 7.28], "Hf11": [5.71, 3.98, 10.58], "Hf12": [2.84, 1.6, 7.66], "Hf13": [10.07, 9.11, 5.04], "Hf18": [2.21, 4.06, 1.75], "Hf19": [4.76, 9.52, 6.43], "Hf20": [9.79, 4.47, 0.12], "Hf22": [10.33, 6.65, 2.83], "Hf23": [7.82, 9.11, 7.83], "Hf24": [6.97, 1.7, 2.72], "Hf26": [4.5, 6.36, 4.89], "Hf29": [1.27, 1.11, -0.02], "Hf30": [9.04, 8.06, 10.66], "Hf31": [9.83, 2.6, 7.6], "Hf32": [4.43, 2.52, 4.61], "Hf35": [7.59, 1.06, 5.81], "O36": [6.05, 5.69, 6.16], "O38": [7.84, 10.99, 4.19], "O41": [3.79, 3.88, 0.42], "O42": [8.74, 5.02, 6.22], "O44": [1.49, 2.15, 1.68], "O45": [2.85, 12.94, 5.69], "O46": [9.62, 4.19, 8.8], "O48": [2.87, 3.71, 3.56], "O49": [10.03, 2.4, 0.35], "O50": [1.9, 2.58, 9.31], "O54": [3.98, 5.86, 7.83], "O55": [8.86, 6.34, 1.28], "O56": [6.51, 2.36, 4.64], "O57": [3.7, 8.49, 8.09], "O58": [6.5, 10.69, 7.05], "O59": [7.17, 10.61, 9.5], "O60": [0.26, 5.16, 4.4], "O61": [8.04, 8.76, 5.69], "O63": [9.11, 2.32, 5.75], "O64": [1.18, 4.78, 10.54], "O66": [6.64, 7.99, 1.97], "O67": [7.73, 2.01, 7.79], "O68": [8.59, 9.63, 0.73], "O70": [2.89, 3.7, 7.31], "O71": [4.77, 1.69, 2.81], "O72": [8.51, 0.94, 1.69], "O73": [10.96, 4.06, 6.53], "O74": [2.48, 5.99, 5.55], "O75": [2.99, -0.03, 0.67], "O76": [6.13, 5.14, 8.9], "O77": [4.86, 5.97, 2.95], "O78": [8.96, 8.11, 3.57], "O79": [1.35, 8.46, 8.87], "O84": [8.29, 5.59, 3.8], "O85": [4.38, 4.32, 5.31], "O87": [6.36, 3.62, 1.95], "O88": [6.16, 7.55, 4.55], "O90": [6.03, 8.16, 7.49], "O92": [6.79, 1.84, -0.32], "O94": [7.8, 4.21, 0.43], "O98": [3.66, 8.07, 5.61], "O99": [9.29, 10.5, 6.79], "O100": [8.44, 7.12, 7.56], "O101": [0.75, 8.05, 3.74], "O102": [9.52, 9.23, 9.04], "O103": [4.7, 3.06, 9.01], "O106": [1.85, 10.97, 9.19], "O107": [10.01, 1.07, 9.09], "Pb108": [6.97, 5.8, 2.15]}}, {"charge": "0", "unpaired_electrons": 0, "lowest_of_the_charges_tried_at_fermi_levels": "above 0.72 eV and below 2.02 eV", "bonds_of_the_added_Pb": "O at 2.14, O at 2.15, O at 2.15, O at 2.18, O at 2.31, O at 2.33, O at 2.50 Å", "other_minima": [{"uncorrected_energy_over_this_in_hse06_ev": 0.14, "unpaired_electrons": 0}], "unpaired_electrons_tried_in_either_method": [0], "starts": {"HSE06": 3, "r²SCAN": 15}, "largest_force_ev_per_angstrom": 0.024, "relaxed_positions_of_atoms_that_moved_over_0.15_angstrom": {"Hf1": [1.88, 4.13, 5.37], "Hf2": [7.03, 9.15, 3.7], "Hf5": [5.92, 1.37, 8.54], "Hf6": [8.66, 11.76, 10.69], "Hf8": [9.54, 3.98, 4.63], "Hf9": [2.73, 4.48, 9.26], "Hf10": [5.04, 4.3, 7.29], "Hf11": [5.79, 4.01, 10.63], "Hf12": [2.84, 1.61, 7.67], "Hf13": [10.09, 9.11, 5.06], "Hf18": [2.2, 4.06, 1.75], "Hf19": [4.77, 9.54, 6.43], "Hf20": [9.78, 4.45, 0.08], "Hf22": [10.31, 6.65, 2.83], "Hf23": [7.83, 9.12, 7.84], "Hf24": [6.93, 1.81, 2.7], "Hf26": [4.51, 6.38, 4.91], "Hf28": [2.13, 7.47, 6.96], "Hf29": [1.25, 1.11, -0.01], "Hf30": [9.03, 8.04, 10.66], "Hf31": [9.82, 2.59, 7.59], "Hf32": [4.42, 2.54, 4.62], "Hf35": [7.57, 1.07, 5.8], "O36": [6.09, 5.63, 6.11], "O38": [7.8, 11.01, 4.2], "O42": [8.77, 5.03, 6.23], "O44": [1.47, 2.15, 1.68], "O45": [2.85, 12.96, 5.7], "O46": [9.7, 4.17, 8.77], "O48": [2.86, 3.7, 3.56], "O49": [10.02, 2.38, 0.35], "O50": [1.93, 2.57, 9.34], "O54": [3.98, 5.96, 7.74], "O55": [8.84, 6.39, 1.33], "O56": [6.49, 2.39, 4.65], "O57": [3.72, 8.54, 8.11], "O58": [6.5, 10.71, 7.07], "O59": [7.17, 10.63, 9.53], "O60": [0.28, 5.16, 4.39], "O61": [8.06, 8.77, 5.71], "O63": [9.1, 2.32, 5.74], "O64": [1.2, 4.78, 10.54], "O66": [6.63, 7.97, 2.0], "O67": [7.72, 2.03, 7.78], "O68": [8.6, 9.61, 0.75], "O70": [2.9, 3.71, 7.34], "O71": [4.72, 1.65, 2.86], "O72": [8.47, 0.95, 1.72], "O73": [10.97, 4.05, 6.5], "O74": [2.46, 6.03, 5.53], "O75": [2.96, -0.04, 0.69], "O76": [6.08, 5.19, 8.88], "O77": [4.85, 6.0, 2.98], "O78": [8.96, 8.14, 3.58], "O79": [1.36, 8.46, 8.88], "O81": [0.43, 10.63, 1.43], "O84": [8.32, 5.61, 3.82], "O85": [4.31, 4.35, 5.33], "O87": [6.24, 3.64, 2.02], "O88": [6.16, 7.58, 4.6], "O90": [6.05, 8.15, 7.47], "O92": [6.82, 1.86, -0.29], "O94": [7.87, 4.34, 0.22], "O95": [6.21, 10.53, 2.02], "O98": [3.66, 8.09, 5.63], "O99": [9.28, 10.52, 6.81], "O100": [8.46, 7.13, 7.57], "O101": [0.75, 8.06, 3.74], "O102": [9.53, 9.24, 9.05], "O103": [4.74, 3.1, 9.04], "O106": [1.84, 10.97, 9.2], "O107": [10.0, 1.07, 9.09], "Pb108": [6.98, 5.68, 2.14]}}, {"charge": "−1", "unpaired_electrons": 1, "carriers": "on or beside the defect", "correction_included_in_hse06_ev": 0.14, "bonds_of_the_added_Pb": "O at 2.24, O at 2.27, O at 2.32, O at 2.35, O at 2.45, O at 2.49 Å", "atoms_with_most_spin": [{"atom": "Pb108", "spin": 0.31}, {"atom": "O84", "spin": 0.16, "from_the_added_atom_angstrom": 2.4, "bonds": "Hf at 2.14, Hf at 2.19, Hf at 2.22, Pb at 2.35 Å"}, {"atom": "O87", "spin": 0.14, "from_the_added_atom_angstrom": 2.3, "bonds": "Hf at 2.01, Hf at 2.08, Pb at 2.32 Å"}], "other_minima": [{"uncorrected_energy_over_this_in_hse06_ev": 0.7, "unpaired_electrons": 1}], "unpaired_electrons_tried_in_either_method": [1], "starts": {"HSE06": 5, "r²SCAN": 18}, "largest_force_ev_per_angstrom": 0.019, "relaxed_positions_of_atoms_that_moved_over_0.15_angstrom": {"Hf1": [1.93, 4.13, 5.37], "Hf2": [7.06, 9.1, 3.66], "Hf5": [5.94, 1.36, 8.52], "Hf6": [8.67, 11.77, 10.68], "Hf8": [9.62, 3.98, 4.64], "Hf9": [2.72, 4.49, 9.26], "Hf10": [5.06, 4.28, 7.3], "Hf11": [5.81, 4.0, 10.63], "Hf12": [2.84, 1.6, 7.67], "Hf18": [2.2, 4.06, 1.75], "Hf19": [4.78, 9.53, 6.43], "Hf20": [9.78, 4.47, 0.09], "Hf22": [10.33, 6.62, 2.84], "Hf23": [7.84, 9.09, 7.82], "Hf24": [6.91, 1.75, 2.7], "Hf26": [4.52, 6.37, 4.91], "Hf27": [4.05, 7.01, 1.35], "Hf29": [1.27, 1.1, -0.01], "Hf30": [9.01, 8.03, 10.68], "Hf31": [9.82, 2.59, 7.57], "Hf32": [4.42, 2.53, 4.63], "Hf34": [4.2, 10.61, 2.68], "Hf35": [7.6, 1.05, 5.78], "O36": [6.11, 5.57, 6.08], "O38": [7.8, 10.97, 4.2], "O41": [3.76, 3.89, 0.42], "O42": [8.77, 4.93, 6.29], "O44": [1.49, 2.15, 1.68], "O45": [2.85, 12.95, 5.71], "O47": [5.64, 5.92, 0.42], "O48": [2.88, 3.67, 3.55], "O49": [10.04, 2.37, 0.34], "O50": [1.93, 2.56, 9.33], "O54": [3.99, 5.92, 7.77], "O55": [8.9, 6.34, 1.29], "O56": [6.5, 2.37, 4.65], "O57": [3.72, 8.52, 8.09], "O58": [6.52, 10.68, 7.03], "O59": [7.2, 10.61, 9.47], "O60": [0.4, 5.12, 4.37], "O61": [8.09, 8.7, 5.67], "O63": [9.15, 2.28, 5.71], "O64": [1.19, 4.79, 10.53], "O66": [6.62, 8.03, 1.94], "O67": [7.72, 2.04, 7.73], "O68": [8.59, 9.63, 0.72], "O70": [2.91, 3.7, 7.36], "O71": [4.69, 1.58, 2.92], "O72": [8.48, 0.96, 1.72], "O73": [11.01, 4.03, 6.49], "O74": [2.49, 6.03, 5.56], "O75": [2.98, -0.04, 0.68], "O76": [6.13, 5.18, 8.84], "O78": [9.01, 8.26, 3.46], "O81": [0.44, 10.63, 1.42], "O84": [8.61, 5.73, 3.92], "O85": [4.29, 4.34, 5.34], "O87": [6.17, 3.47, 1.94], "O88": [6.24, 7.46, 4.51], "O90": [6.05, 8.12, 7.44], "O92": [6.85, 1.82, -0.35], "O94": [7.87, 4.29, 0.2], "O95": [6.22, 10.59, 1.99], "O98": [3.68, 8.08, 5.61], "O99": [9.28, 10.49, 6.79], "O100": [8.47, 7.09, 7.57], "O101": [0.78, 8.03, 3.75], "O102": [9.53, 9.21, 9.04], "O103": [4.76, 3.08, 9.04], "O106": [1.84, 10.96, 9.19], "O107": [9.99, 1.07, 9.06], "Pb108": [6.99, 5.63, 2.22]}}, {"charge": "−2", "unpaired_electrons": 0, "carriers": "on or beside the defect", "lowest_of_the_charges_tried_at_fermi_levels": "above 2.02 eV", "correction_included_in_hse06_ev": 0.44, "bonds_of_the_added_Pb": "O at 2.37, O at 2.42, O at 2.48, O at 2.52 Å", "other_minima": [{"uncorrected_energy_over_this_in_hse06_ev": 0.44, "unpaired_electrons": 0}], "unpaired_electrons_tried_in_either_method": [0, 2], "starts": {"HSE06": 2, "r²SCAN": 34}, "largest_force_ev_per_angstrom": 0.028, "relaxed_positions_of_atoms_that_moved_over_0.15_angstrom": {"Hf1": [1.98, 4.13, 5.38], "Hf2": [7.1, 9.06, 3.65], "Hf5": [5.97, 1.35, 8.5], "Hf6": [8.7, 11.76, 10.69], "Hf8": [9.68, 4.01, 4.66], "Hf9": [2.72, 4.51, 9.27], "Hf10": [5.09, 4.28, 7.31], "Hf11": [5.83, 4.01, 10.63], "Hf12": [2.85, 1.6, 7.68], "Hf16": [7.75, 6.57, 5.74], "Hf18": [2.21, 4.08, 1.78], "Hf20": [9.78, 4.48, 0.11], "Hf22": [10.37, 6.6, 2.84], "Hf23": [7.85, 9.08, 7.83], "Hf24": [6.89, 1.71, 2.7], "Hf26": [4.52, 6.37, 4.91], "Hf27": [4.05, 6.99, 1.34], "Hf29": [1.3, 1.11, 0.01], "Hf30": [9.0, 8.02, 10.73], "Hf31": [9.82, 2.61, 7.56], "Hf32": [4.44, 2.51, 4.66], "Hf34": [4.2, 10.57, 2.7], "Hf35": [7.64, 1.05, 5.76], "O36": [6.12, 5.54, 6.07], "O38": [7.81, 10.93, 4.21], "O39": [10.9, 7.93, 1.07], "O41": [3.74, 3.92, 0.42], "O42": [8.77, 4.87, 6.34], "O44": [1.51, 2.16, 1.69], "O45": [2.86, 12.94, 5.73], "O47": [5.61, 5.91, 0.39], "O48": [2.92, 3.63, 3.56], "O49": [10.06, 2.37, 0.35], "O50": [1.95, 2.56, 9.35], "O51": [8.76, 2.95, 3.15], "O53": [5.29, 9.93, 4.47], "O54": [4.01, 5.88, 7.83], "O55": [8.97, 6.31, 1.3], "O56": [6.51, 2.37, 4.65], "O57": [3.73, 8.51, 8.08], "O58": [6.53, 10.68, 7.0], "O59": [7.22, 10.6, 9.43], "O60": [0.52, 5.08, 4.33], "O61": [8.12, 8.66, 5.66], "O63": [9.18, 2.28, 5.69], "O64": [1.18, 4.8, 10.53], "O66": [6.61, 8.07, 1.92], "O67": [7.72, 2.06, 7.68], "O68": [8.58, 9.64, 0.72], "O70": [2.92, 3.68, 7.38], "O71": [4.67, 1.52, 3.0], "O72": [8.5, 0.98, 1.73], "O73": [11.03, 4.04, 6.48], "O74": [2.51, 6.03, 5.62], "O75": [2.98, -0.04, 0.69], "O76": [6.19, 5.19, 8.81], "O77": [4.51, 5.99, 3.0], "O78": [9.04, 8.33, 3.39], "O81": [0.43, 10.65, 1.41], "O84": [8.81, 5.84, 4.05], "O85": [4.28, 4.34, 5.37], "O87": [6.11, 3.28, 1.84], "O88": [6.28, 7.41, 4.49], "O90": [6.07, 8.11, 7.43], "O91": [10.82, 4.7, 1.86], "O92": [6.92, 1.81, -0.42], "O94": [7.89, 4.27, 0.21], "O95": [6.21, 10.64, 1.95], "O98": [3.68, 8.08, 5.6], "O99": [9.28, 10.47, 6.79], "O100": [8.49, 7.08, 7.58], "O101": [0.81, 8.03, 3.76], "O102": [9.54, 9.2, 9.05], "O103": [4.8, 3.08, 9.05], "O106": [1.84, 10.97, 9.2], "O107": [9.98, 1.08, 9.04], "Pb108": [6.99, 5.54, 2.34]}}], "notes_on_the_results": {"caution": ["This cell began to crystallise in the search, at one charge or more, by the strength of its Bragg reflections. So its levels and bonds needn't be an amorphous film's, and its searched states are given no formation energy."]}}